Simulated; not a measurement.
{"formula": "SrMgSi2", "space_group": "Pnma", "property": "surface energy and work function", "of": {"face": "(1 0 0)", "terminations": ["Sr, with Si at 0.40 Å beneath it as cut", "Mg, with Si at 0.82 Å beneath it as cut"]}, "method": {"name": "r²SCAN on a slab", "program": "dft", "known_error": "In our r²SCAN tests, work functions were 0.2 eV too low on average and up to 0.7 (37 faces of 16 crystals), and five elements' mean surface energies within 21% of measurement; compounds' are untested."}, "notes": ["The surface stress is rough: in our test on one face of a metal, it went from 0.8 to 1.9 N/m with the mesh and the thickness.", "The cut breaks 17.8 Sr–Si (3.24 to 3.35 Å), 11.9 Sr–Mg (3.38 to 3.64 Å), 4.0 Mg–Si (2.77 Å) and 4.0 Si–Si (2.41 to 2.45 Å) bonds per nm², for the two new faces together.", "The slab's two sides differ, so its energy and stress are their means, and any pair of numbers is in the order of the terminations.", "The slab is bare and stoichiometric. A learned potential (PET-OMat) chose its cut and starting positions, from which r²SCAN relaxed it, with its middle held. A reconstruction may have been missed, and no other thickness was tried."], "caution": "Some of these results are doubtful; see the notes after them.", "structure": {"cell": {"a": 14.397, "b": 4.439, "c": 11.397}, "sites": [["Sr", "4c", 0.0621, 0.25, 0.2403], ["Sr", "4c", 0.3045, 0.25, 0.478], ["Mg", "4c", 0.0596, 0.25, 0.5583], ["Mg", "4c", 0.3109, 0.25, 0.1817], ["Si", "4c", 0.0317, 0.25, 0.9714], ["Si", "4c", 0.1067, 0.25, 0.7889], ["Si", "4c", 0.2765, 0.25, 0.7759], ["Si", "4c", 0.3679, 0.25, 0.9534]], "relaxed_in": "r²SCAN", "starting_structure": "a calculated one from the Materials Project", "slab": {"atoms": 32, "thickness_A": 14.4, "surface_cell": {"a": 4.44, "b": 11.4, "gamma": 90.0}}}, "values": {"mean_surface_energy_J_per_m2": 0.89, "work_function_eV": [3.06, 3.66], "mean_tensile_surface_stress_averaged_over_directions_N_per_m": 1.2, "outer_atoms_move_out_from_slab_middle_A": [{"Sr": -0.13}, {"Mg": -0.25}]}, "ground_state": {"method": "r²SCAN", "program": "dft", "energy_above_hull_meV_per_atom": 0, "magnetic_order": "none"}, "notes_on_the_results": {"notes": ["The final run leaves forces of up to 0.21 eV/Å, so the slab isn't fully relaxed.", "Another cut of this face gives 0.91 J/m², as the mean of its two sides.", "Another cut of this face gives 0.97 J/m²."]}, "run_times": {"this_property": ["The learned potential PET-OMat, first guess at the structure, which DFT may not use (32 atoms): 8 s on 4 vCPUs (AMD EPYC).", "The learned potential PET-OMat, screening and relaxations of candidate slabs, 4 runs: from 77 s (at most 112 atoms, 1 face) to 3.3 min (at most 112 atoms, 13 faces) on 16 vCPUs (AMD EPYC), summing to 7.4 min.", "r²SCAN relaxation in a fixed cell, 6 runs (cell with vacuum): from 51 s (32 atoms, 36 k-points, 6 steps) to 3.8 min (128 atoms, 8 k-points, 7 steps) on 16 vCPUs (AMD EPYC), summing to 11 min.", "r²SCAN single point, 10 runs: from 41 s (32 atoms, 325 k-points) to 2.2 min (128 atoms, 15 k-points, cell with vacuum) on 16 vCPUs (AMD EPYC), summing to 12 min.", "Together these used 8.1 vCPU-hours.", "These runs were for 6 cuts of its faces together."]}}